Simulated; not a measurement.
{"formula": "Y3Mg3Zn8", "space_group": "Immm", "property": "relaxed structure and formation energy", "method": {"name": "r²SCAN", "program": "dft", "known_error": "On alloys and other crystals with few anions or none in our tests, it missed measured formation enthalpies by 0.05 eV per atom and volumes by 1.5% on average. Its competing phases and elements may have used any of our builds. Put on one zero, their energies agreed within 0.13 meV per atom in nine of ten, but about one magnetic run in fifty ended in another state."}, "notes": ["A learned potential took the relaxation's first steps, and DFT finished it. No distortion of lower symmetry was looked for, except any that an order of spins or orbitals brings, so the crystal may be unstable against one.", "The hull is built from a list of measured and predicted phases of these elements, in the same method. Most of those were relaxed by a learned potential and then loosely by DFT, which in a few left the potential's cell as it was.", "In our tests the cohesive energies of 22 transition metals missed by 0.4 eV per atom on average, and a compound carries its elements' errors in proportion.", "The states at the Fermi level are averaged over about 0.1 eV.", "A label such as Y1 counts that element's sites, in the structure's order.", "The formation energy is relative to hcp Y (ferromagnetic in r²SCAN, unlike the real metal; the moments lower that metal by about 40 meV per Y atom), hcp Mg and hcp Zn.", "Our list of phases has no other structure of this formula, so none was compared."], "structure": {"cell": {"a": 4.387, "b": 9.144, "c": 13.353}, "sites": [["Y", "2a", 0, 0, 0], ["Y", "4i", 0, 0, 0.2932], ["Mg", "2d", 0.5, 0, 0.5], ["Mg", "4h", 0, 0.206, 0.5], ["Zn", "8l", 0, 0.2715, 0.1458], ["Zn", "8l", 0, 0.3652, 0.3349]], "relaxed_in": "r²SCAN", "before_relaxation": {"source": "a calculated one from the Alexandria database", "space_group": "Immm", "cell": {"a": 4.466, "b": 9.109, "c": 13.483}, "sites": [["Y", "2a", 0, 0, 0], ["Y", "4i", 0, 0, 0.2932], ["Mg", "2d", 0.5, 0, 0.5], ["Mg", "4h", 0, 0.2048, 0.5], ["Zn", "8l", 0, 0.2735, 0.1448], ["Zn", "8l", 0, 0.3639, 0.3347]]}}, "values": {"formation_energy_eV_per_atom": -0.331, "energy_above_hull_meV_per_atom": 16, "cohesive_energy_eV_per_atom": 2.42, "band_gap_eV": 0.0, "states_at_fermi_level_per_eV_per_atom": 0.49, "unenhanced_sommerfeld_coefficient_mJ_per_K2_per_mol_of_atoms": 1.16, "density_g_per_cm3": 5.35, "volume_Å3_per_atom": 19.13, "magnetic_order": "none", "dimensions_of_bonding": 3, "is_polar": false, "nearest_neighbours_Å": {"Zn–Zn": 2.47, "Mg–Zn": 2.64, "Y–Zn": 3.04}, "neighbours": {"Y1": "12 Zn (4 at 3.15 and 8 at 3.35 Å) and 4 Mg at 3.47 Å", "Y2": "12 Zn at 3.04 to 3.39 Å and 4 Mg (2 at 3.34 and 2 at 3.53 Å)", "Mg1": "4 Zn at 2.86 Å, 4 Mg at 2.89 Å and 4 Y at 3.53 Å [cuboctahedron]", "Mg2": "6 Zn (2 at 2.64 and 4 at 2.94 Å), 2 Mg at 2.89 Å and 4 Y (2 at 3.34 and 2 at 3.47 Å)", "Zn1": "3 Zn (2 at 2.54 and 1 at 2.67 Å), 3 Mg (1 at 2.86 and 2 at 2.94 Å) and 4 Y (2 at 3.14, 1 at 3.15 and 1 at 3.17 Å)", "Zn2": "4 Zn (1 at 2.47, 2 at 2.54 and 1 at 2.67 Å), 1 Mg at 2.64 Å and 5 Y (2 at 3.04, 2 at 3.35 and 1 at 3.39 Å)"}, "shortest_distances_of_other_pairs_Å": {"Y–Y": 3.92}, "lowest_mixture_of_other_formulas": [{"formula": "YMgZn2", "space_group": "Fm-3m", "share_of_atoms": 0.667, "formation_energy_eV_per_atom": -0.361, "structure_is_from": "the Materials Project"}, {"formula": "YMgZn5", "space_group": "Pnma", "share_of_atoms": 0.333, "formation_energy_eV_per_atom": -0.318, "structure_is_by_analogy": true}], "energy_above_that_mixture_meV_per_atom": 16}, "notes_on_the_results": {"notes": ["No lower state came from starting with parallel or opposed spins."]}, "run_times": {"relaxation_and_ground_state": ["The learned potential PET-MAD, first guess at the structure, which DFT may not use (14 atoms): 11 s on 4 vCPUs (AMD EPYC).", "r²SCAN single point, 3 runs (14 atoms): from 11 s (144 k-points, light settings) to 25 s (40 k-points, spin-polarised) on 4 vCPUs (AMD EPYC), summing to 48 s.", "r²SCAN single point, 9 runs: from 8 s (14 atoms, 135 k-points, spin-polarised, light settings) to 21 s (28 atoms, 72 k-points, spin-polarised, light settings) on 16 vCPUs (AMD EPYC), summing to 1.9 min.", "r²SCAN relaxation (14 atoms, 135 k-points, 6 steps): 12 s on 16 vCPUs (AMD EPYC).", "r²SCAN single point with band energies (14 atoms, 189 k-points, bands at 135 k-points): 15 s on 16 vCPUs (AMD EPYC).", "Together these used 41 vCPU-minutes."]}}